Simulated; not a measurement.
{"formula": "Y2FeGa", "space_group": "P4/mmm", "property": "plasma frequency and Fermi velocity", "method": {"name": "r²SCAN", "program": "The DFT code and BoltzTraP2 26.3.1", "known_error": "In our tests on 28 metals, its plasma frequencies missed the measured ones by 13% in the median and were mostly too high, most of all in the magnets Fe and FeSn, at 1.7 and 2.6 times the measured."}, "notes": ["BoltzTraP2 interpolated the bands from 304 irreducible k-points. The sums over the Fermi surface are at 300 K, without spin–orbit coupling. The plasma frequency is Drude's, unscreened. All electrons are taken to have one mean free path λ, which isn't calculated. Correlations that make electrons heavier are left out.", "These are the figures of the magnetic order that is given, and can change much with that order.", "The remaining notes are on the crystal's structure and ground state.", "r²SCAN puts the magnetic metals Cr, Fe and Co too low in energy beside many of their compounds, so one that has been made can seem unstable, most of all where that element is among its competing phases.", "r²SCAN can give a metal moments that are too large, or that the real one lacks, and can choose the wrong order."], "caution": "The crystal's structure or ground state is in some doubt; see the notes after the results.", "structure": {"cell": {"a": 3.493, "c": 7.239}, "sites": [["Y", "2g", 0, 0, 0.2431], ["Fe", "1c", 0.5, 0.5, 0], ["Ga", "1d", 0.5, 0.5, 0.5]], "relaxed_in": "r²SCAN", "starting_structure": "a calculated one from the Alexandria database"}, "values": {"plasma_frequency_eV": 3.42, "rms_fermi_velocity_1e5_m_per_s": 3.38, "resistivity_times_mean_free_path_1e-16_ohm_m2": 17.4, "lowest_plasma_frequency_eV": 1.83, "highest_plasma_frequency_eV": 3.98, "resistivity_times_mean_free_path_along_best_axis_1e-16_ohm_m2": 13.1, "resistivity_times_mean_free_path_along_worst_axis_1e-16_ohm_m2": 51.2}, "ground_state": {"method": "r²SCAN", "program": "dft", "energy_above_hull_meV_per_atom": 190, "magnetic_order": "antiferromagnetic", "kind_of_order_is_decided_in_this_method": false}, "notes_on_the_results": {"notes": ["The plasma frequency is 3.98 eV in the ab plane and 1.83 along c, with a root mean square of 3.42. On their own k-mesh, these sums have 0.87 states per eV and atom at the Fermi level.", "The resistivity times λ is 13.1 × 10⁻¹⁶ Ω m² in the ab plane and 51.2 along c, with a harmonic mean of 17.4.", "The remaining notes are on the crystal's structure and ground state.", "The magnetic order is undecided, since the lowest states are too close to rank with confidence."]}, "run_times": {"this_property": ["r²SCAN single point with band energies, 5 runs (8 atoms, 1,176 k-points, spin-polarised): from 22 s (bands at 128 k-points) to 51 s (bands at 320 k-points) on 16 vCPUs (Intel Xeon), summing to 3.3 min.", "BoltzTraP2, band interpolation and Boltzmann transport, 3 runs (8 atoms, 18 bands): from 5 s (304 irreducible k-points) to 7 s (128 irreducible k-points) on 4 vCPUs (AMD EPYC), summing to 19 s.", "Together these used 54 vCPU-minutes."]}}